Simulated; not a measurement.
{"formula": "Fe3(PO4)2", "space_group": "P2_1/c", "property": "infrared spectrum", "method": {"name": "r²SCAN+U (U = 2.5 eV on Fe), from the harmonic vibrations at Γ and the Born charges, with those charges from Berry phases, and with the electronic permittivity in HSE06", "program": "dft", "known_error": "In our tests of r²SCAN on 200 measured infrared and Raman lines of 41 crystals, half of the frequencies were within 1.6% and nine in ten within 7%, soft ones worst, but no intensity was compared with a measurement; none of those tests was on a magnet."}, "notes": ["In our tests HSE06's electronic permittivity was 5% below the measured one in MnO, and 7 to 25% below PBEsol+U's in four oxides.", "By symmetry, the optical modes are 18Ag + 18Bg, seen in Raman spectra alone; and 20Au + 19Bu, seen in infrared spectra alone.", "The magnetic order has less symmetry than the atoms, and the modes are averaged over its domains, so any splitting that it causes is left out.", "The lines are at their harmonic, transverse frequencies. Stability away from Γ wasn't calculated. Intensities are areas, averaged over directions and for a mole of the formula as it's written. A relative one has the largest as 100, and is null where symmetry forbids the line. Brackets give the direction of the field that is absorbed. Only the main shares of the kinetic energy are given. A line with no motion named may still stretch bonds.", "The remaining notes are on the crystal's structure and ground state.", "In our tests on oxides, the gap in r²SCAN with a U missed measured ones by 0.5 eV on average, and was about as often too wide as too narrow.", "r²SCAN+U can choose the wrong magnetic order, or give one to a crystal that really has none."], "caution": "The crystal's structure or ground state is in some doubt; see the notes after the results.", "structure": {"cell": {"a": 6.051, "b": 4.805, "c": 10.446, "beta": 90.87}, "sites": [["Fe", "2a", 0, 0, 0], ["Fe", "4e", 0.2645, 0.0166, 0.7175], ["P", "4e", 0.2382, 0.5654, 0.8992], ["O", "4e", 0.0286, 0.7104, 0.8375], ["O", "4e", 0.2204, 0.2472, 0.8968], ["O", "4e", 0.2479, 0.6817, 0.0362], ["O", "4e", 0.4282, 0.6723, 0.8166]], "relaxed_in": "r²SCAN+U (U = 2.5 eV on Fe)", "starting_structure": "a measured one from the Crystallography Open Database"}, "values": {"infrared_active_lines": 39, "strongest_line_cm-1": 1045, "its_intensity_km_per_mol": 1796, "total_intensity_km_per_mol": 8313, "highest_polar_longitudinal_frequency_cm-1": 1148, "lines": [{"frequency_cm-1": 79, "symmetry": "Au (∥ b)", "relative_intensity": 0, "raman_active": false, "kinetic_energy": "Fe 47%, O 34%, P 19%"}, {"frequency_cm-1": 100, "symmetry": "Ag", "relative_intensity": null, "raman_active": true, "kinetic_energy": "O 54%, Fe 32%"}, {"frequency_cm-1": 103, "symmetry": "Bg", "relative_intensity": null, "raman_active": true, "kinetic_energy": "Fe 52%, O 38%"}, {"frequency_cm-1": 111, "symmetry": "Ag", "relative_intensity": null, "raman_active": true, "kinetic_energy": "Fe 59%, O 34%"}, {"frequency_cm-1": 123, "symmetry": "Bu (⊥ b)", "relative_intensity": 0, "raman_active": false, "kinetic_energy": "Fe 40%, O 38%, P 22%", "motion": "shifts PO₄ groups"}, {"frequency_cm-1": 137, "symmetry": "Au (∥ b)", "relative_intensity": 0, "raman_active": false, "kinetic_energy": "Fe 76%, O 18%"}, {"frequency_cm-1": 139, "symmetry": "Bg", "relative_intensity": null, "raman_active": true, "kinetic_energy": "O 53%, Fe 38%"}, {"frequency_cm-1": 141, "symmetry": "Bu (⊥ b)", "relative_intensity": 0, "raman_active": false, "kinetic_energy": "Fe 82%"}, {"frequency_cm-1": 148, "symmetry": "Au (∥ b)", "relative_intensity": 0, "raman_active": false, "kinetic_energy": "Fe 81%, O 19%"}, {"frequency_cm-1": 156, "symmetry": "Bg", "relative_intensity": null, "raman_active": true, "kinetic_energy": "Fe 51%, O 33%, P 16%"}, {"frequency_cm-1": 163, "symmetry": "Ag", "relative_intensity": null, "raman_active": true, "kinetic_energy": "Fe 67%, O 22%"}, {"frequency_cm-1": 170, "symmetry": "Au (∥ b)", "relative_intensity": 3, "raman_active": false, "kinetic_energy": "Fe 60%, O 30%"}, {"frequency_cm-1": 175, "symmetry": "Bu (⊥ b)", "relative_intensity": 0, "raman_active": false, "kinetic_energy": "Fe 96%"}, {"frequency_cm-1": 176, "symmetry": "Bg", "relative_intensity": null, "raman_active": true, "kinetic_energy": "O 61%, Fe 28%"}, {"frequency_cm-1": 176, "symmetry": "Ag", "relative_intensity": null, "raman_active": true, "kinetic_energy": "O 59%, Fe 35%"}, {"frequency_cm-1": 190, "symmetry": "Au (∥ b)", "relative_intensity": 0, "raman_active": false, "kinetic_energy": "Fe 69%, O 25%"}, {"frequency_cm-1": 192, "symmetry": "Bu (⊥ b)", "relative_intensity": 7, "raman_active": false, "kinetic_energy": "Fe 56%, O 38%"}, {"frequency_cm-1": 206, "symmetry": "Ag", "relative_intensity": null, "raman_active": true, "kinetic_energy": "O 59%, Fe 26%, P 15%"}, {"frequency_cm-1": 212, "symmetry": "Au (∥ b)", "relative_intensity": 0, "raman_active": false, "kinetic_energy": "O 58%, Fe 37%"}, {"frequency_cm-1": 219, "symmetry": "Bu (⊥ b)", "relative_intensity": 0, "raman_active": false, "kinetic_energy": "O 69%, Fe 30%", "motion": "turns PO₄ groups"}, {"frequency_cm-1": 229, "symmetry": "Au (∥ b)", "relative_intensity": 0, "raman_active": false, "kinetic_energy": "O 75%", "motion": "turns PO₄ groups"}, {"frequency_cm-1": 229, "symmetry": "Ag", "relative_intensity": null, "raman_active": true, "kinetic_energy": "O 62%, Fe 21%, P 17%"}, {"frequency_cm-1": 235, "symmetry": "Bg", "relative_intensity": null, "raman_active": true, "kinetic_energy": "O 43%, Fe 40%, P 17%"}, {"frequency_cm-1": 245, "symmetry": "Bu (⊥ b)", "relative_intensity": 20, "raman_active": false, "kinetic_energy": "Fe 62%, O 35%"}, {"frequency_cm-1": 249, "symmetry": "Bg", "relative_intensity": null, "raman_active": true, "kinetic_energy": "O 60%, Fe 30%"}, {"frequency_cm-1": 250, "symmetry": "Bu (⊥ b)", "relative_intensity": 14, "raman_active": false, "kinetic_energy": "Fe 48%, O 43%", "motion": "stretches Fe–O"}, {"frequency_cm-1": 266, "symmetry": "Ag", "relative_intensity": null, "raman_active": true, "kinetic_energy": "O 79%", "motion": "stretches Fe–O"}, {"frequency_cm-1": 266, "symmetry": "Au (∥ b)", "relative_intensity": 25, "raman_active": false, "kinetic_energy": "Fe 48%, O 43%", "motion": "stretches Fe–O"}, {"frequency_cm-1": 287, "symmetry": "Au (∥ b)", "relative_intensity": 2, "raman_active": false, "kinetic_energy": "O 74%, Fe 25%", "motion": "turns PO₄ groups"}, {"frequency_cm-1": 288, "symmetry": "Bg", "relative_intensity": null, "raman_active": true, "kinetic_energy": "O 60%, Fe 20%, P 20%", "motion": "shifts PO₄ groups"}, {"frequency_cm-1": 293, "symmetry": "Ag", "relative_intensity": null, "raman_active": true, "kinetic_energy": "O 82%", "motion": "turns PO₄ groups"}, {"frequency_cm-1": 302, "symmetry": "Bu (⊥ b)", "relative_intensity": 13, "raman_active": false, "kinetic_energy": "Fe 53%, O 41%", "motion": "stretches Fe–O"}, {"frequency_cm-1": 303, "symmetry": "Ag", "relative_intensity": null, "raman_active": true, "kinetic_energy": "O 50%, Fe 39%", "motion": "stretches Fe–O"}, {"frequency_cm-1": 311, "symmetry": "Au (∥ b)", "relative_intensity": 5, "raman_active": false, "kinetic_energy": "O 66%, Fe 29%", "motion": "stretches Fe–O"}, {"frequency_cm-1": 314, "symmetry": "Bg", "relative_intensity": null, "raman_active": true, "kinetic_energy": "O 71%, Fe 17%", "motion": "turns PO₄ groups"}, {"frequency_cm-1": 320, "symmetry": "Bu (⊥ b)", "relative_intensity": 5, "raman_active": false, "kinetic_energy": "O 88%", "motion": "turns PO₄ groups"}, {"frequency_cm-1": 325, "symmetry": "Au (∥ b)", "relative_intensity": 0, "raman_active": false, "kinetic_energy": "Fe 58%, O 28%", "motion": "stretches Fe–O"}, {"frequency_cm-1": 336, "symmetry": "Bg", "relative_intensity": null, "raman_active": true, "kinetic_energy": "O 78%", "motion": "stretches Fe–O"}, {"frequency_cm-1": 352, "symmetry": "Bu (⊥ b)", "relative_intensity": 9, "raman_active": false, "kinetic_energy": "O 75%, Fe 19%", "motion": "turns PO₄ groups"}, {"frequency_cm-1": 394, "symmetry": "Ag", "relative_intensity": null, "raman_active": true, "kinetic_energy": "O 95%", "motion": "bends PO₄ groups"}, {"frequency_cm-1": 401, "symmetry": "Bg", "relative_intensity": null, "raman_active": true, "kinetic_energy": "O 96%", "motion": "bends PO₄ groups"}, {"frequency_cm-1": 427, "symmetry": "Au (∥ b)", "relative_intensity": 2, "raman_active": false, "kinetic_energy": "O 96%", "motion": "bends PO₄ groups"}, {"frequency_cm-1": 439, "symmetry": "Bu (⊥ b)", "relative_intensity": 2, "raman_active": false, "kinetic_energy": "O 94%", "motion": "bends PO₄ groups"}, {"frequency_cm-1": 456, "symmetry": "Ag", "relative_intensity": null, "raman_active": true, "kinetic_energy": "O 98%", "motion": "bends PO₄ groups"}, {"frequency_cm-1": 478, "symmetry": "Bg", "relative_intensity": null, "raman_active": true, "kinetic_energy": "O 96%", "motion": "bends PO₄ groups"}, {"frequency_cm-1": 495, "symmetry": "Au (∥ b)", "relative_intensity": 0, "raman_active": false, "kinetic_energy": "O 95%", "motion": "bends PO₄ groups"}, {"frequency_cm-1": 505, "symmetry": "Bu (⊥ b)", "relative_intensity": 4, "raman_active": false, "kinetic_energy": "O 90%", "motion": "bends PO₄ groups"}, {"frequency_cm-1": 516, "symmetry": "Au (∥ b)", "relative_intensity": 1, "raman_active": false, "kinetic_energy": "O 75%, P 22%", "motion": "bends PO₄ groups"}, {"frequency_cm-1": 519, "symmetry": "Bu (⊥ b)", "relative_intensity": 13, "raman_active": false, "kinetic_energy": "O 81%, P 18%", "motion": "bends PO₄ groups"}, {"frequency_cm-1": 542, "symmetry": "Ag", "relative_intensity": null, "raman_active": true, "kinetic_energy": "O 78%, P 21%", "motion": "bends PO₄ groups"}, {"frequency_cm-1": 550, "symmetry": "Bg", "relative_intensity": null, "raman_active": true, "kinetic_energy": "O 79%, P 20%", "motion": "bends PO₄ groups"}, {"frequency_cm-1": 566, "symmetry": "Bu (⊥ b)", "relative_intensity": 17, "raman_active": false, "kinetic_energy": "O 71%, P 27%", "motion": "bends PO₄ groups"}, {"frequency_cm-1": 575, "symmetry": "Au (∥ b)", "relative_intensity": 0, "raman_active": false, "kinetic_energy": "O 80%, P 18%", "motion": "bends PO₄ groups"}, {"frequency_cm-1": 593, "symmetry": "Ag", "relative_intensity": null, "raman_active": true, "kinetic_energy": "O 80%, P 19%", "motion": "bends PO₄ groups"}, {"frequency_cm-1": 602, "symmetry": "Au (∥ b)", "relative_intensity": 24, "raman_active": false, "kinetic_energy": "O 73%, P 26%", "motion": "bends PO₄ groups"}, {"frequency_cm-1": 608, "symmetry": "Bg", "relative_intensity": null, "raman_active": true, "kinetic_energy": "O 81%, P 17%", "motion": "bends PO₄ groups"}, {"frequency_cm-1": 617, "symmetry": "Ag", "relative_intensity": null, "raman_active": true, "kinetic_energy": "O 76%, P 24%", "motion": "bends PO₄ groups"}, {"frequency_cm-1": 622, "symmetry": "Bu (⊥ b)", "relative_intensity": 5, "raman_active": false, "kinetic_energy": "O 74%, P 24%", "motion": "bends PO₄ groups"}, {"frequency_cm-1": 629, "symmetry": "Bg", "relative_intensity": null, "raman_active": true, "kinetic_energy": "O 78%, P 21%", "motion": "bends PO₄ groups"}, {"frequency_cm-1": 906, "symmetry": "Bg", "relative_intensity": null, "raman_active": true, "kinetic_energy": "O 69%, P 31%", "motion": "stretches P–O antisymmetrically"}, {"frequency_cm-1": 906, "symmetry": "Bu (⊥ b)", "relative_intensity": 57, "raman_active": false, "kinetic_energy": "O 75%, P 25%", "motion": "stretches P–O"}, {"frequency_cm-1": 920, "symmetry": "Au (∥ b)", "relative_intensity": 0, "raman_active": false, "kinetic_energy": "O 84%, P 16%", "motion": "stretches P–O"}, {"frequency_cm-1": 921, "symmetry": "Ag", "relative_intensity": null, "raman_active": true, "kinetic_energy": "O 78%, P 22%", "motion": "stretches P–O"}, {"frequency_cm-1": 957, "symmetry": "Bg", "relative_intensity": null, "raman_active": true, "kinetic_energy": "O 89%", "motion": "stretches P–O"}, {"frequency_cm-1": 960, "symmetry": "Bu (⊥ b)", "relative_intensity": 29, "raman_active": false, "kinetic_energy": "O 86%", "motion": "stretches P–O"}, {"frequency_cm-1": 966, "symmetry": "Ag", "relative_intensity": null, "raman_active": true, "kinetic_energy": "O 79%, P 21%", "motion": "stretches P–O"}, {"frequency_cm-1": 974, "symmetry": "Au (∥ b)", "relative_intensity": 19, "raman_active": false, "kinetic_energy": "O 75%, P 25%", "motion": "stretches P–O"}, {"frequency_cm-1": 1035, "symmetry": "Ag", "relative_intensity": null, "raman_active": true, "kinetic_energy": "O 58%, P 42%", "motion": "stretches P–O antisymmetrically"}, {"frequency_cm-1": 1045, "symmetry": "Bu (⊥ b)", "relative_intensity": 100, "raman_active": false, "kinetic_energy": "O 58%, P 41%", "motion": "stretches P–O antisymmetrically"}, {"frequency_cm-1": 1046, "symmetry": "Bg", "relative_intensity": null, "raman_active": true, "kinetic_energy": "O 58%, P 42%", "motion": "stretches P–O antisymmetrically"}, {"frequency_cm-1": 1048, "symmetry": "Au (∥ b)", "relative_intensity": 75, "raman_active": false, "kinetic_energy": "O 58%, P 42%", "motion": "stretches P–O antisymmetrically"}, {"frequency_cm-1": 1056, "symmetry": "Bu (⊥ b)", "relative_intensity": 8, "raman_active": false, "kinetic_energy": "O 57%, P 43%", "motion": "stretches P–O antisymmetrically"}, {"frequency_cm-1": 1061, "symmetry": "Bg", "relative_intensity": null, "raman_active": true, "kinetic_energy": "O 57%, P 43%", "motion": "stretches P–O antisymmetrically"}, {"frequency_cm-1": 1067, "symmetry": "Ag", "relative_intensity": null, "raman_active": true, "kinetic_energy": "O 57%, P 43%", "motion": "stretches P–O antisymmetrically"}, {"frequency_cm-1": 1135, "symmetry": "Au (∥ b)", "relative_intensity": 0, "raman_active": false, "kinetic_energy": "O 57%, P 43%", "motion": "stretches P–O antisymmetrically"}]}, "ground_state": {"method": "r²SCAN+U", "program": "dft", "energy_above_hull_meV_per_atom": 0, "magnetic_order": "ferrimagnetic", "kind_of_order_is_decided_in_this_method": false}, "notes_on_the_results": {"notes": ["The Born charges, as means over directions and each element's atoms, are 2.36 for Fe, 3.52 for P and −1.76 for O.", "The remaining notes are on the crystal's structure and ground state.", "The magnetic order is undecided, since the lowest states are too close to rank with confidence."]}, "run_times": {"this_property": ["r²SCAN+U finite-difference Γ-point phonons with their ground state (26 atoms, 36 k-points, spin-polarised): 50 min on 16 vCPUs (AMD EPYC).", "r²SCAN+U single point with Berry-phase polarisation, 79 runs (26 atoms, 60 k-points, spin-polarised): 95 s to 4.2 min each on 16 vCPUs, summing to 3.1 h.", "HSE06 single point (26 atoms, 8 k-points, spin-polarised): 3.5 min on 16 vCPUs (AMD EPYC).", "HSE06 DFPT permittivity and Born charges with their ground state (26 atoms, 8 k-points, spin-polarised): 25 min on 16 vCPUs (Intel Xeon).", "Together these used 70 vCPU-hours."]}}